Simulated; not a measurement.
{"material": "amorphous SiO₂/largely crystalline HfO₂ with an oxide layer of Zr", "family": "dipole layers between amorphous silica and largely crystalline hafnia", "design": {"dopant": "Zr", "codopant": null, "share": 50}, "added_cations_1e14_per_cm2": {"Zr": 7.26}, "method": "Learned potentials made this structure. NEP89 quenched the two films, and PET-MAD relaxed them, and then, with every mass set to 25 u, melted the middle of the stack at 5000 K, held it at 3200 K for 4.5 ps, cooled it to 1400 K in 9 ps and then to 100 K, and relaxed it. r²SCAN at 500 eV (PAW, Γ point, dipole correction) then relaxed it for up to 12 steps, towards 0.12 eV/Å. Atoms tagged 0 stayed where the potentials put them, and those tagged 2 moved as one body. The undoped stacks' and crystalline oxides' values were calculated beforehand in the DFT code, with the same PAW files. A threshold shift is the vacuum step of a blank, which is the same stack with a layer of HfO₂, less this stack's.", "check_against_measurements": "This method missed its check: for six elements, differences between mean shifts were 0.32 V off, where 0.25 was allowed and predicting no change gives 0.44. That supports a large change's direction, and not its size. The other quantities are unchecked. No measured shift was compared for Zr.", "limits": "There is no silicon channel, gate metal or fixed charge, and the layer was put at the interface by hand. The potentials have no explicit long-range electrostatics. PET-MAD's energies favour large dipoles more than r²SCAN's do, so it probably exaggerates differences between layers. The slab's free faces can set its gap. The melt's height is fixed by an assumed volume for each oxide, which the added thickness mostly repeats.", "note": "This is one small glass. Its step scatters from glass to glass by 0.6 to 1.2 V, depending on the layer, so only the mean of many is a prediction. A state's shares are as the DFT code divides it among the atoms, and another division would give other shares.", "zero_of_the_shifts": "The blank only adds HfO₂ to HfO₂, which should shift nothing, yet its vacuum step lies 0.26 ± 0.05 V from that of the stack with no layer, for an unknown cause. So the zero of these shifts is unsure by about that much, and those from the blank were mostly more negative than the measured ones. This layer's mean shift is negative from the blank and positive from the stack with no layer, so the calculation doesn't show which way it moves a threshold.", "threshold_shift_of_all_cells_V": {"mean": -0.075, "standard_error": 0.065, "cells": 125, "mean_from_the_stack_with_no_layer": 0.199}, "r2SCAN": {"vacuum_step_hafnia_less_silica_eV": -2.204, "slab_gap_eV": 3.476, "highest_filled_state_shares": {"O": 0.95, "Si": 0.04, "Hf": 0.0, "Zr": 0.01}, "lowest_empty_state_shares": {"O": 0.36, "Si": 0.01, "Hf": 0.17, "Zr": 0.47}, "threshold_shift_V": 0.514, "largest_force_left_eV_per_angstrom": 0.074, "dopants": {"Zr": {"effective_coordination_number": 5.1, "oxygen_bond_angstrom": 2.066, "share_of_its_oxygens_on_Si": 0.47, "share_of_its_oxygens_on_Hf": 0.53}}, "Si_O_Si_bridges": 39, "oxygens_on_one_Si": 18, "O_O_bonds": 0}, "structure_from_the_learned_potentials": {"cell_angstrom": [10.5, 10.5, 29.0], "elements": "O O O O O O O O O Si O O Si Si O Si Si Si O O O O O O O Si O O O O O Si O O O O O O O O O O Si Si Si O Si O O O Si O O O Si Si O O Si Si Si O Si O Si Si O O Si O Si Si O Hf O O O O O O O Hf Hf O O O Hf Hf O Hf O O O Hf Hf O Hf O O O Hf O O O O O O Hf O O O O Hf O O Hf O Hf Hf O O O O Hf O Hf O O O O O Hf O Hf Hf O Hf Hf O Hf O Hf O O O Zr O Zr Zr Zr O O O Zr O O O O O O O Zr O O O O Zr Zr", "tags": "100100010010101110101101110110001101111000110010000000101110111110110000222121121221112121122211111112121211212221111122122112111222221221222122111111111111111111111111", "positions_angstrom": [[2.144, 2.057, 10.407], [7.977, 2.748, 6.779], [0.426, 9.484, 7.362], [0.773, 0.262, 14.996], [2.584, 2.646, 5.652], [4.185, 0.449, 6.113], [9.515, 9.741, 5.175], [1.535, 5.813, 9.724], [2.039, 4.202, 7.678], [7.746, 1.691, 7.975], [1.904, 9.225, 13.083], [6.371, 1.012, 7.518], [3.186, 1.742, 9.16], [0.568, 9.525, 5.735], [5.446, 2.891, 13.6], [5.078, 4.401, 9.262], [1.227, 5.718, 11.315], [9.56, 9.828, 8.149], [6.594, 9.619, 10.137], [1.297, 8.131, 5.238], [8.464, 6.232, 9.992], [4.163, 8.639, 10.476], [8.597, 4.931, 5.538], [8.282, 8.23, 11.725], [7.649, 2.129, 9.534], [0.966, 2.572, 11.447], [0.085, 3.268, 6.15], [7.871, 5.735, 12.489], [5.204, 4.49, 10.865], [8.351, 9.051, 7.394], [9.152, 0.88, 7.979], [5.559, 10.349, 6.771], [0.905, 1.962, 12.991], [10.055, 2.226, 10.742], [2.138, 6.81, 7.413], [10.401, 8.32, 14.765], [9.362, 9.386, 9.688], [4.197, 0.561, 9.652], [1.141, 4.155, 11.696], [9.245, 4.48, 8.122], [2.243, 1.184, 7.804], [7.773, 6.522, 7.489], [6.293, 5.769, 15.076], [1.26, 9.232, 14.554], [9.147, 3.828, 6.613], [1.614, 5.299, 5.355], [5.847, 1.954, 14.804], [8.038, 7.598, 5.152], [1.598, 0.23, 5.402], [6.657, 4.666, 8.749], [1.607, 3.85, 6.16], [4.051, 5.562, 8.672], [10.165, 6.702, 6.518], [6.602, 9.758, 5.631], [8.456, 1.965, 10.962], [1.216, 6.734, 6.078], [9.782, 7.786, 17.857], [2.309, 8.607, 15.616], [5.044, 9.659, 9.583], [2.69, 1.112, 6.235], [8.744, 6.646, 11.537], [10.358, 6.494, 11.729], [8.105, 9.519, 10.747], [5.449, 5.59, 13.765], [0.899, 1.877, 14.619], [8.066, 5.465, 8.669], [4.25, 2.995, 8.88], [8.314, 0.425, 11.524], [8.619, 6.443, 6.116], [5.19, 9.317, 8.003], [2.451, 5.576, 8.426], [8.099, 9.102, 5.782], [5.594, 3.958, 22.03], [4.124, 7.458, 23.418], [2.829, 2.211, 23.793], [2.369, 3.028, 17.93], [5.271, 9.208, 23.843], [4.33, 5.654, 20.049], [4.839, 3.952, 18.232], [8.124, 3.959, 21.841], [4.48, 7.336, 18.272], [6.711, 5.708, 22.321], [1.46, 2.211, 22.318], [1.766, 2.229, 20.221], [9.598, 2.184, 19.941], [2.456, 6.436, 12.069], [1.461, 9.21, 22.316], [3.225, 3.95, 19.654], [0.022, 2.208, 23.844], [3.278, 0.463, 19.76], [7.188, 7.162, 15.086], [2.83, 9.213, 23.79], [2.828, 5.714, 23.792], [4.124, 0.458, 23.421], [8.533, 3.998, 19.672], [4.67, 0.435, 18.195], [5.776, 2.095, 18.277], [7.591, 4.716, 17.983], [9.888, 0.441, 17.971], [4.239, 9.149, 19.917], [5.666, 9.128, 18.411], [2.874, 7.46, 21.833], [1.728, 9.132, 20.247], [5.269, 5.707, 23.843], [1.694, 5.678, 20.087], [8.078, 5.711, 23.797], [7.011, 2.267, 20.018], [5.828, 5.751, 18.526], [0.344, 3.96, 22.031], [9.576, 5.856, 19.689], [0.345, 7.46, 22.03], [0.022, 9.21, 23.843], [9.375, 7.459, 23.423], [8.038, 9.47, 15.672], [1.814, 7.673, 18.135], [8.361, 7.536, 19.726], [7.063, 5.721, 20.211], [0.531, 5.9, 18.208], [4.123, 3.957, 23.421], [8.124, 0.46, 21.839], [9.528, 9.27, 19.936], [8.08, 2.211, 23.798], [8.126, 7.458, 21.839], [8.759, 3.924, 16.401], [7.159, 0.167, 17.981], [6.712, 2.21, 22.323], [5.324, 5.785, 16.406], [7.069, 7.508, 18.183], [4.338, 2.208, 19.907], [2.874, 0.46, 21.835], [5.596, 0.46, 22.031], [9.377, 0.458, 23.422], [0.345, 0.46, 22.027], [1.459, 5.711, 22.317], [3.109, 7.328, 19.792], [5.271, 2.208, 23.848], [6.712, 9.209, 22.321], [0.68, 2.095, 18.554], [5.598, 7.458, 22.03], [9.374, 3.959, 23.425], [8.08, 9.212, 23.796], [0.594, 9.282, 18.624], [2.872, 3.96, 21.837], [0.021, 5.71, 23.846], [7.43, 4.613, 15.179], [3.371, 7.112, 16.412], [2.562, 5.412, 17.665], [6.36, 4.31, 12.445], [8.365, 0.528, 19.681], [3.355, 8.152, 12.21], [7.809, 2.987, 11.979], [5.471, 0.407, 14.554], [8.025, 2.385, 17.574], [9.029, 7.577, 15.9], [6.965, 9.231, 20.155], [1.853, 0.356, 18.313], [2.153, 2.686, 15.228], [4.832, 8.26, 13.465], [10.231, 3.92, 18.164], [5.063, 8.708, 16.395], [9.872, 5.703, 16.362], [8.573, 0.783, 16.317], [2.984, 5.589, 15.248], [7.467, 1.868, 15.102], [10.057, 2.384, 15.557], [5.143, 2.512, 16.213], [3.361, 3.911, 16.274], [6.038, 9.056, 14.767]]}, "structure_after_r2SCAN": {"cell_angstrom": [10.5, 10.5, 29.0], "elements": "O O O O O O O O O Si O O Si Si O Si Si Si O O O O O O O Si O O O O O Si O O O O O O O O O O Si Si Si O Si O O O Si O O O Si Si O O Si Si Si O Si O Si Si O O Si O Si Si O Hf O O O O O O O Hf Hf O O O Hf Hf O Hf O O O Hf Hf O Hf O O O Hf O O O O O O Hf O O O O Hf O O Hf O Hf Hf O O O O Hf O Hf O O O O O Hf O Hf Hf O Hf Hf O Hf O Hf O O O Zr O Zr Zr Zr O O O Zr O O O O O O O Zr O O O O Zr Zr", "tags": "100100010010101110101101110110001101111000110010000000101110111110110000222121121221112121122211111112121211212221111122122112111222221221222122111111111111111111111111", "positions_angstrom": [[2.237, 2.149, 10.349], [7.977, 2.748, 6.779], [0.426, 9.484, 7.362], [1.139, 0.274, 14.908], [2.584, 2.646, 5.652], [4.185, 0.449, 6.113], [9.515, 9.741, 5.175], [1.549, 5.808, 9.726], [2.039, 4.202, 7.678], [7.746, 1.691, 7.975], [2.11, 9.208, 12.944], [6.371, 1.012, 7.518], [3.231, 1.746, 9.11], [0.568, 9.525, 5.735], [5.688, 2.879, 13.497], [5.074, 4.388, 9.219], [1.247, 5.721, 11.31], [9.56, 9.828, 8.149], [6.628, 9.664, 10.13], [1.297, 8.131, 5.238], [8.505, 6.278, 9.953], [4.254, 8.607, 10.464], [8.597, 4.931, 5.538], [8.286, 8.25, 11.727], [7.672, 2.124, 9.54], [1.036, 2.58, 11.366], [0.085, 3.268, 6.15], [7.967, 5.728, 12.41], [5.18, 4.445, 10.825], [8.351, 9.051, 7.394], [9.152, 0.88, 7.979], [5.559, 10.349, 6.771], [1.112, 1.93, 12.88], [10.153, 2.13, 10.665], [2.138, 6.81, 7.413], [10.73, 8.332, 14.744], [9.386, 9.383, 9.69], [4.219, 0.562, 9.651], [1.054, 4.163, 11.67], [9.245, 4.48, 8.122], [2.243, 1.184, 7.804], [7.773, 6.522, 7.489], [6.668, 5.767, 14.879], [1.571, 9.235, 14.457], [9.147, 3.828, 6.613], [1.614, 5.299, 5.355], [6.244, 1.942, 14.641], [8.038, 7.598, 5.152], [1.598, 0.23, 5.402], [6.657, 4.666, 8.749], [1.607, 3.85, 6.16], [4.051, 5.562, 8.672], [10.165, 6.702, 6.518], [6.602, 9.758, 5.631], [8.555, 1.944, 10.92], [1.216, 6.734, 6.078], [10.239, 7.791, 17.722], [2.688, 8.628, 15.451], [5.08, 9.675, 9.574], [2.69, 1.112, 6.235], [8.807, 6.688, 11.487], [10.416, 6.572, 11.698], [8.135, 9.538, 10.737], [5.692, 5.536, 13.668], [1.267, 1.879, 14.488], [8.066, 5.465, 8.669], [4.302, 2.976, 8.786], [8.359, 0.43, 11.531], [8.619, 6.443, 6.116], [5.19, 9.317, 8.003], [2.451, 5.576, 8.426], [8.099, 9.102, 5.782], [6.078, 3.996, 21.802], [4.608, 7.496, 23.189], [3.312, 2.249, 23.564], [2.826, 3.03, 17.69], [5.754, 9.246, 23.615], [4.787, 5.688, 19.841], [5.294, 3.991, 18.026], [8.607, 3.997, 21.612], [4.951, 7.37, 18.07], [7.194, 5.746, 22.093], [1.944, 2.249, 22.089], [2.228, 2.276, 19.984], [10.076, 2.199, 19.726], [2.51, 6.361, 12.079], [1.945, 9.248, 22.087], [3.663, 4.0, 19.411], [0.506, 2.246, 23.616], [3.742, 0.504, 19.527], [7.544, 7.164, 14.85], [3.313, 9.251, 23.562], [3.311, 5.752, 23.563], [4.608, 0.496, 23.192], [9.013, 4.007, 19.458], [5.138, 0.472, 17.994], [6.227, 2.146, 18.089], [8.028, 4.722, 17.801], [10.331, 0.458, 17.751], [4.704, 9.185, 19.69], [6.124, 9.164, 18.178], [3.358, 7.498, 21.605], [2.2, 9.17, 20.016], [5.753, 5.745, 23.614], [2.157, 5.71, 19.876], [8.562, 5.749, 23.568], [7.483, 2.296, 19.827], [6.275, 5.777, 18.322], [0.828, 3.998, 21.803], [10.039, 5.871, 19.488], [0.829, 7.498, 21.802], [0.506, 9.248, 23.615], [9.859, 7.497, 23.195], [8.381, 9.485, 15.512], [2.273, 7.688, 17.918], [8.833, 7.569, 19.494], [7.522, 5.8, 19.987], [0.966, 5.918, 17.995], [4.607, 3.995, 23.193], [8.608, 0.498, 21.61], [10.003, 9.312, 19.733], [8.564, 2.249, 23.569], [8.609, 7.496, 21.61], [9.166, 3.949, 16.207], [7.614, 0.19, 17.776], [7.195, 2.248, 22.094], [5.726, 5.818, 16.225], [7.576, 7.534, 17.888], [4.797, 2.253, 19.691], [3.358, 0.498, 21.606], [6.08, 0.498, 21.802], [9.86, 0.496, 23.193], [0.829, 0.498, 21.798], [1.943, 5.749, 22.089], [3.572, 7.367, 19.567], [5.754, 2.246, 23.619], [7.196, 9.247, 22.092], [1.134, 2.116, 18.313], [6.082, 7.496, 21.801], [9.858, 3.997, 23.196], [8.563, 9.25, 23.567], [1.055, 9.31, 18.405], [3.355, 3.998, 21.608], [0.505, 5.748, 23.617], [7.792, 4.616, 15.028], [3.807, 7.148, 16.208], [3.016, 5.406, 17.491], [6.493, 4.284, 12.283], [8.835, 0.559, 19.453], [3.52, 8.027, 12.186], [8.014, 3.018, 11.942], [5.91, 0.398, 14.327], [8.474, 2.4, 17.409], [9.31, 7.604, 15.836], [7.435, 9.233, 19.918], [2.309, 0.383, 18.095], [2.56, 2.686, 15.006], [4.993, 8.151, 13.471], [10.682, 3.945, 17.961], [5.489, 8.753, 16.195], [10.234, 5.736, 16.203], [8.978, 0.788, 16.12], [3.332, 5.627, 15.079], [7.868, 1.909, 14.931], [10.476, 2.408, 15.442], [5.56, 2.486, 16.057], [3.779, 3.924, 16.043], [6.398, 9.028, 14.514]]}, "run_times": ["melt and quench of 2 cells with the learned potential PET-MAD, 64 runs (168 atoms): 2,068 to 5,684 s each on 4 vCPUs (AMD EPYC, Intel Xeon).", "r²SCAN relaxation, 127 runs (168 atoms): 86 to 1,013 s each on 16 vCPUs (AMD EPYC, Intel Xeon).", "HSE06 single point, 4 runs (168 atoms): 453 to 601 s each on 16 vCPUs (AMD EPYC)."]}